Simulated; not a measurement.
{"step": "ZrCp2Cl2* + AlCl2* → ZrCp2Cl* + AlCl3*", "abbreviations": {"Cp": "cyclopentadienyl, C5H5"}, "face": "D0₂₃-ZrAl₃(110)", "about": "Part of a network of reactions for the thermal atomic layer deposition of ZrAl3 on itself. The slab was cut from the crystal at rev-vdW-DF2's lattice (a = 4.007, c = 17.296 Å), and is 8.6 Å thick, with its lowest 57% of atoms held and Al outermost. In rev-vdW-DF2 it had the lowest surface energy of 26 endings of 5 low-index faces that aren't polar, each in its smallest cell, at chemical potentials midway between those of the film's equilibria with its two neighbouring solids. In rev-vdW-DF2's tests of this slab with Cl, CO and an adatom, a finer k-mesh than the energies' moved an energy of adsorption by up to 0.03 eV (1.9%), a wider cell (where the site was the same) by 0.01 eV (0.7%), and more held layers by 0.05 eV (3.6%), where the percentages are of those energies' mean size. The film is taken to be this form of the crystal, though it may grow in another, or be amorphous.", "method": "Plane-wave PAW DFT in our DFT code. rev-vdW-DF2 made the structures and vibrations, from starts that learned potentials proposed, and r²SCAN+rVV10, optB88-vdW and RPBE are single points on those structures. optB88-vdW is close kin to rev-vdW-DF2, so their agreement shows little, and RPBE has no dispersion, so it binds large fragments too weakly. A star marks what is adsorbed. Each fragment is alone in its cell on a clean face, where a film that grows is crowded and rough. Energies are electronic, with no zero-point energy unless they say so. The slab is Al110Zr30, with its lowest 80 atoms held, in a cell of 2.45 nm² by 27.5 Å, with a dipole correction. Its k-mesh is 2×2 shifted for structures and 2×2 shifted for energies, which are extrapolated from a Gaussian smearing of 0.2 eV. Each energy had a search for lower electronic states. rev-vdW-DF2's also tested for a magnet, and the other methods have spin only where it found one. Wavenumbers are with the slab held still, so by the reduced mass the stretch of a bond to one of its atoms is too low, by up to about half where that atom is much the lighter. Reactants and products are each at their lowest found, and apart, from runs that aren't among those timed here. For a metal complex that any cycle doses, a whole silane, H2, O2, O3 and N2O, that is only among the forms in which it lands from the gas. Atoms count as bonded within 1.22 times the sum of their covalent radii plus 0.1 Å, and hollows of different stacking aren't told apart.", "search": "The learned potential PET-MAD began 18 scans and 40 guesses with the bonds half made, and refined the lowest, which it also tried at 24 other places. Another learned potential climbed from 32 copies of the lowest tops. DFT tried 1 of the lowest paths, and a lower one may exist. Moves between sites and conformers are taken to be faster than the step. One calculator jumped between all these structures, which is the likely cause of any warning on its trajectory's energy.", "known_errors": ["Against 15 barriers of small molecules on Ru, Rh, Ir and NiAl, derived from measurements (three are those of functionals that match molecular beams, one of them RPBE), the mean absolute error was 0.41 eV (46% of the mean size) in rev-vdW-DF2, 0.50 (55%) in r²SCAN+rVV10, 0.35 (39%) in optB88-vdW and 0.16 (18%) in RPBE. On average rev-vdW-DF2 put the 7 from the gas 0.56 eV (77%) too low, the 5 splittings on the surface 0.29 eV (31%) too low and the 3 recombinations 0.28 eV (22%) too high. In rev-vdW-DF2, 29 differences between them of over 0.2 eV (0.87 on average) were 58% off, and 86% had the right sign. So rev-vdW-DF2 missed our pass mark (0.2 eV and 25%, with differences under 50% off and 85% right in sign). RPBE met it. Trends between faces are barely tested. No measured case had a halogen, a precursor or a large ligand, or was on Mo or a silicide.", "In all 26 whole reactions that were checked against tabulated enthalpies (of metal halides, carbonyls and RuO₄), all four methods put the way from the gaseous precursor to the film too far uphill, by a mean 1.6 to 1.9 eV a molecule (47% to 57% of the mean size). Their spread doesn't show this error, and how it's shared among the steps is unknown.", "A random 162 steps were searched again on PET-MAD alone, about three times as hard and from another seed. In rev-vdW-DF2 its top was over 0.1 eV lower (about 14% of a typical barrier) in 24, and that much higher in 11. Only 10 of the lower ones were converged saddles that lead to the products, and those were at most 0.5 eV lower.", "As a test of the program alone, VASP made r²SCAN+rVV10 single points on the same structures for 1099 steps of smaller fragments without spin. Its barriers differed from our DFT code's by a mean 0.004 eV (0.6% of their mean size), and by at most 0.03."], "outcome": "The top is a saddle that was converged on DFT's forces, with a negative curvature along its mode. DFT relaxations from its two sides gave the structures before and after it. Those could stop at 0.05 eV/Å, so either may be a shelf and no true minimum.", "top_above_the_reactants_eV": {"rev-vdW-DF2": -0.21, "r²SCAN+rVV10": -0.23, "optB88-vdW": -0.25, "RPBE": 0.32, "range": "0.57 eV, 226% of their mean size (0.04 eV without RPBE)"}, "reaction_energy_eV": {"rev-vdW-DF2": -0.52, "r²SCAN+rVV10": -0.5, "optB88-vdW": -0.51, "RPBE": -0.22, "range": "0.30 eV, 69% of their mean size (0.02 eV without RPBE)", "signs": "agree"}, "rates": {"about": "By transition-state theory, at kT/h over the highest in free energy of the top and the two sides, with no tunnelling, diffusion or count of equivalent paths. Where two fragments meet, a constant is per site, and is to be multiplied by both coverages. The adsorbate's atoms vibrate harmonically on a rigid slab, with imaginary modes and those under 50 cm⁻¹ raised to that, which understates the entropy of what is loosely bound.", "°C": [200, 300, 400], "forward": {"rev-vdW-DF2_zero_point_change_to_the_top_eV": 0.0, "rev-vdW-DF2_prefactor_over_the_top_at_300_°C_per_s": "3.6e+11", "log10_rate_constant_per_s": {"rev-vdW-DF2": [13.0, 13.1, 13.1], "r²SCAN+rVV10": [13.0, 13.1, 13.1], "optB88-vdW": [13.0, 13.1, 13.1], "RPBE": [8.1, 8.7, 9.1], "range": [4.9, 4.4, 4.0], "range_without_RPBE": [0.0, 0.0, 0.0]}}, "backward": {"rev-vdW-DF2_zero_point_change_to_the_top_eV": 0.01, "rev-vdW-DF2_prefactor_over_the_top_at_300_°C_per_s": "1.2e+12", "log10_rate_constant_per_s": {"rev-vdW-DF2": [7.9, 9.0, 9.7], "r²SCAN+rVV10": [8.1, 9.1, 9.9], "optB88-vdW": [8.0, 9.1, 9.8], "RPBE": [6.2, 7.3, 8.0], "range": [1.9, 1.8, 1.9], "range_without_RPBE": [0.2, 0.1, 0.2]}}}, "in_rev-vdW-DF2": {"apart": {"ZrCp2Cl2*": "Cl to 1 Al (×2)", "AlCl2*": "Al to 4 Al and 1 Zr; Cl to 1 Al", "AlCl3*": "Al to 4 Al and 1 Zr; Cl to 1 Al (×2)", "ZrCp2Cl*": "Zr to 1 Al; Cl to 1 Al"}, "along_the_path": {"before": {"eV_against_the_top_on_the_structures_mesh": -0.04, "parting_Zr1–Cl22_Å": 2.77, "forming_Cl22–Al24_Å": 3.11, "bonded": "Zr to 1 Al; Cl to 1 Al (×3); Al to 4 Al and 1 Zr"}, "top": {"eV_against_the_top_on_the_structures_mesh": 0.0, "parting_Zr1–Cl22_Å": 3.15, "forming_Cl22–Al24_Å": 2.6, "bonded": "Zr to 1 Al; Cl to 1 Al (×3); Al to 4 Al and 1 Zr"}, "after": {"eV_against_the_top_on_the_structures_mesh": -0.31, "parting_Zr1–Cl22_Å": 4.28, "forming_Cl22–Al24_Å": 2.37, "bonded": "Zr to 2 Al; Cl to 1 Al (×3); Al to 4 Al and 1 Zr"}}, "at_the_top": {"bonds_to_the_slab_Å": {"Zr1–Al(s)": [3.04], "Cl22–Al(s)": [2.36], "Cl23–Al(s)": [2.37], "Al24–Zr(s)": [2.79], "Al24–Al(s)": [2.97, 2.99, 3.0, 3.03], "Cl25–Al(s)": [2.43]}, "own_bonds_Å": {"Zr1–C2": 2.52, "Zr1–C4": 2.54, "C2–C4": 1.42, "Zr1–C6": 2.53, "C4–C6": 1.41, "Zr1–C8": 2.49, "C6–C8": 1.43, "Zr1–C10": 2.5, "C2–C10": 1.42, "C8–C10": 1.42, "Zr1–C12": 2.53, "Zr1–C14": 2.54, "C12–C14": 1.42, "Zr1–C16": 2.51, "C14–C16": 1.41, "Zr1–C18": 2.49, "C16–C18": 1.43, "Zr1–C20": 2.51, "C12–C20": 1.42, "C18–C20": 1.42, "Zr1–Cl22": 3.15, "Zr1–Cl23": 2.64, "Cl22–Al24": 2.6, "Al24–Cl25": 2.34, "Al24–Cl26": 2.17}, "bader_charge_e": -1.27, "bader_charges_e": {"Zr1": 1.77, "C2": -0.14, "C4": -0.14, "C6": -0.15, "C8": -0.16, "C10": -0.14, "C12": -0.15, "C14": -0.13, "C16": -0.15, "C18": -0.16, "C20": -0.14, "Cl22": -0.86, "Cl23": -0.79, "Al24": 1.17, "Cl25": -0.87, "Cl26": -0.82}, "work_function_eV": {"clean": 4.21, "with_it": 3.88}, "d_band_centre_of_the_bonded_atoms_when_clean_eV": 1.24, "largest_move_of_a_slab_atom_Å": 0.14, "wavenumbers_cm-1": "74i 35 39 48 50 60 66 73 76 83 98 104 122 144 146 153 156 165 188 197 205 232 264 270 275 290 318 319 346 451 591 597 599 602 784 794 800 806 807 817 828 830 830 834 883 893 899 902 997 1000 1011 1012 1047 1050 1054 1059 1122 1124 1242 1247 1353 1355 1363 1366 1420 1421 1430 1430 3105 3115 3119 3129 3138 3142 3148 3149 3157 3162", "structure_Å": "Zr1 0.00 0.00 3.17; C2 -1.72 -1.43 4.33; H3 -2.65 -0.97 4.65; C4 -1.48 -2.06 3.08; H5 -2.19 -2.12 2.25; C6 -0.14 -2.52 3.06; H7 0.34 -3.03 2.23; C8 0.46 -2.17 4.31; H9 1.48 -2.39 4.61; C10 -0.52 -1.51 5.09; H11 -0.39 -1.15 6.11; C12 -0.19 2.15 4.47; H13 -1.16 2.43 4.88; C14 0.32 2.51 3.20; H15 -0.21 3.09 2.44; C16 1.60 1.94 3.05; H17 2.23 2.01 2.17; C18 1.90 1.21 4.24; H19 2.82 0.68 4.45; C20 0.79 1.36 5.12; H21 0.73 0.96 6.13; Cl22 2.80 -1.21 2.38; Cl23 -2.34 1.00 2.43; Al24 5.08 -0.50 1.31; Cl25 4.96 1.66 2.19; Cl26 6.26 -1.50 2.83; Al(s) 0.17 -0.16 0.13; Al(s) 2.66 -1.71 0.07; Al(s) -2.23 1.25 0.08; Zr(s) 4.92 -0.65 -1.47; Al(s) 5.05 -3.22 -0.03; Al(s) 4.81 2.07 -0.21; Al(s) 7.34 0.50 -0.37"}}, "notes": ["ZrCp2Cl2* is taken as it lands from the gas, with no full bond from its Zr to the slab. A form with one may be much lower, and may be the one in which it lands on another face.", "Whatever has over nine atoms other than H is in a wider cell than the rest. Each energy is taken against its own cell's clean slab.", "In rev-vdW-DF2, r²SCAN+rVV10, optB88-vdW the top lies below the reactants or the products, so the barrier is only the rise to the higher of those."], "notes_on_the_results": {"doubts": ["The minimum just before the top, with the reactants side by side, lies 0.26 eV below them apart, so the barrier from there is that much higher."]}, "run_times": ["a search for a fragment's poses with the learned potential PET-MAD (163 atoms): 2,046 s on 16 vCPUs (AMD EPYC).", "a search for a step's saddles with the learned potential PET-MAD (166 atoms): 2,370 s on 16 vCPUs (AMD EPYC).", "rev-vdW-DF2 search for a saddle and its ends in our DFT code, with the learned potential PET-MAD choosing the steps (166 atoms): 1,131 s on 16 vCPUs (Intel Xeon).", "rev-vdW-DF2 relaxation of a slab in our DFT code (140 atoms): 65 s on 16 vCPUs (AMD EPYC).", "rev-vdW-DF2 single point on a slab in our DFT code, with a search for lower electronic states, 3 runs (140 to 166 atoms): 54 to 1,016 s each on 16 vCPUs (AMD EPYC, Intel Xeon).", "r²SCAN+rVV10 single point on a slab in our DFT code, with a search for lower electronic states, 2 runs (140 to 166 atoms): 318 to 549 s each on 16 vCPUs (Intel Xeon).", "optB88-vdW single point on a slab in our DFT code, with a search for lower electronic states, 2 runs (140 to 166 atoms): 87 to 144 s each on 16 vCPUs (Intel Xeon).", "RPBE single point on a slab in our DFT code, with a search for lower electronic states, 2 runs (140 to 166 atoms): 33 to 37 s each on 16 vCPUs (AMD EPYC).", "searches for saddles and their ends with a learned potential, and not DFT (166 atoms): 15 s on one shared H100.", "rev-vdW-DF2 force constants of an adsorbate by finite differences in our DFT code, 5 runs (166 atoms): 1,148 to 2,903 s each on 16 vCPUs (AMD EPYC, Intel Xeon)."]}